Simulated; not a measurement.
{"formula": "Nb2MoB6", "space_group": "P6/mmm", "property": "altermagnetism and spin splitting", "method": {"name": "r²SCAN", "program": "dft", "known_error": "Its classing of a given order agreed with a second analysis for all 137 antiferromagnets in our tests, so it is as sure as the calculated order and structure."}, "caution": "The crystal's structure or ground state is in some doubt; see the notes after the results.", "values": {"is_altermagnet": false, "largest_spin_moment_within_a_sphere_μB": 0.34}, "structure": {"cell": {"a": 5.314, "c": 3.343}, "sites": [["Nb", "2c", "1/3", "2/3", 0], ["Mo", "1a", 0, 0, 0], ["B", "6k", 0.3316, 0, 0.5]], "relaxed_in": "r²SCAN", "starting_structure": "a calculated one from the Alexandria database"}, "ground_state": {"method": "r²SCAN", "program": "dft", "energy_above_hull_meV_per_atom": 70, "magnetic_order": "antiferromagnetic", "kind_of_order_is_decided_in_this_method": false}, "notes_on_the_results": {"notes": ["In the calculated order, spins are parallel out to 3.34 Å, and opposed in 2/3 of the Mo–Mo pairs at 5.31 Å and in 2/3 at 6.28 Å. The real crystal's pattern can be another.", "It isn't an altermagnet, since a translation takes one spin's atoms to the other's, which makes the two spins' bands the same at every k-point. None of the orders that were searched is one.", "The remaining notes are on the crystal's structure and ground state.", "The magnetic order is undecided, since the lowest states are too close to rank with confidence. DFT often gives a metal weak moments that the real one lacks, so this one's may not be real."]}}